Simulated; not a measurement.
{"formula": "Cu5O4(PO4)2", "space_group": "P2_1/c", "property": "vacancy", "of": {"defect": "O vacancy", "charge": 0}, "method": {"name": "r²SCAN supercell, relaxed in a fixed cell", "program": "dft", "known_error": "In 25 pure metals the vacancy's energy was 0.3 eV from the measured one on average and up to 1.1 eV off, and O's in twelve oxides 0.8 eV and up to 1.9; no alloy or metallic compound was checked, and of magnetic compounds only two oxides, whose O vacancies were 0.3 and 0.9 eV too high."}, "notes": ["An element's sites are numbered in the order in which the structure lists them.", "The remaining notes are on the crystal's structure and ground state.", "Without a U, r²SCAN can turn an insulating oxide or halide with moments into a metal.", "r²SCAN can give a metal moments that are too large, or that the real one lacks, and can choose the wrong order."], "caution": "Some of these results are doubtful; see the notes after them.", "values": {"formation_energy_with_its_atom_put_in_its_element_eV": null, "element_as": null, "change_of_net_moment_muB": null}, "structure": {"cell": {"a": 4.548, "b": 10.19, "c": 8.76, "beta": 92.48}, "sites": [["Cu", "2a", 0, 0, 0], ["Cu", "4e", 0.0308, 0.2367, 0.3665], ["Cu", "4e", 0.0492, 0.5693, 0.864], ["P", "4e", 0.4858, 0.6937, 0.3885], ["O", "4e", 0.135, 0.0868, 0.8299], ["O", "4e", 0.1427, 0.578, 0.0729], ["O", "4e", 0.262, 0.7161, 0.7921], ["O", "4e", 0.3022, 0.6184, 0.5026], ["O", "4e", 0.3295, 0.2051, 0.518], ["O", "4e", 0.3258, 0.1133, 0.2118]], "relaxed_in": "r²SCAN", "starting_structure": "a calculated one from the Materials Project"}, "ground_state": {"method": "r²SCAN", "program": "dft", "energy_above_hull_meV_per_atom": 111, "magnetic_order": "ferromagnetic", "kind_of_order_is_decided_in_this_method": false}, "notes_on_the_results": {"notes": ["Those differ slightly, which adds to the error of any difference between the runs, and can by itself fail a check.", "Its energy isn't settled. The crystal itself has a lower form, into which the defect lets it relax. With the atom put back, the supercell of 76 atoms relaxes to 4 meV per atom under the crystal, or 0.27 eV in all. There O has moved furthest, by 0.31 Å, and to within 0.1 Å the space group is P2_1. In a metal, so small a gain may come from the sampling of k-points. It changes the moments of atoms over 5.1 Å away by up to 0.6 μB, so the supercell has left the crystal's magnetic state. In a supercell of 76 atoms that repeats every 9.1 Å, the calculation gave 0.52 eV for the vacancy on O1, against O₂ molecules. The vacancy is set against the supercell relaxed without it, which lies 0.27 eV under the undistorted crystal. The cell's net moment changed by +3.38 μB. A lone vacancy's energy in this crystal may be very different, so nothing here counts as a value. A learned potential (PET-OMat) gave DFT its first guess.", "The remaining notes are on the crystal's structure and ground state.", "Another structure of this formula, one from the Materials Project in space group P-1, lies 19 meV per atom below the crystal.", "The magnetic order is undecided, since the lowest states are too close to rank with confidence."]}, "run_times": {"this_property": ["The learned potential PET-OMat, relaxations of a supercell with a vacancy (75 atoms, 6 defect positions): 2.0 min on 16 vCPUs (AMD EPYC).", "r²SCAN relaxation in a fixed cell, 4 runs (75 atoms, 3×3×3 k-mesh, spin-polarised): from 3.9 min (9 steps) to 5.5 min (13 steps) on 16 vCPUs (AMD EPYC), summing to 19 min.", "r²SCAN single point, 8 runs (spin-polarised): from 24 s (38 atoms, 54 k-points) to 20 min (75 atoms, 180 k-points) on 16 vCPUs, summing to 42 min.", "r²SCAN relaxation in a fixed cell, with its SCF unconverged (76 atoms, 3×3×3 k-mesh, spin-polarised, 7 steps): 77 min on 16 vCPUs (Intel Xeon).", "r²SCAN relaxation in a fixed cell (76 atoms, 3×3×3 k-mesh, spin-polarised, 15 steps): 4.3 h on 32 vCPUs (Intel Xeon).", "Together these used 176 vCPU-hours.", "Its runs, timed or not, include those on the perfect crystal, but not any shared ones behind its element's energy."]}}